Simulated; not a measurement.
{"series": "The open step along [11-2] on Ir(111)", "what_changes": "the terraces' width", "about": "These values are gathered from the members' own records, and the series may have further members that aren't given here. A pair of members is compared in the methods that have both. The methods disagree on it if two put it in opposite orders, each by more than any stated margin, and it's otherwise too close to tell if one is within that margin. Signs are counted likewise. A percentage is null where the mean size is within the margin. Agreement between methods doesn't show that they're right.", "quantities": [{"quantity": "the step's energy, in meV/Å", "methods_and_checks": ["Single points in VASP on PBEsol's structures, each stretched to the method's own bulk lattice, at 0 K and with no reconstruction. The slabs are about 18 Å thick, with 0.3 eV of smearing. The method missed our check against 13 measured step energies: r²SCAN+rVV10 was within 20% on Cu, Ag, Pt and Pb, but far off on TiN(111) and Nb(110). Its dipoles were 28% and 76% under two measured ones."], "members": [{"member": "5.4 Å, on (132)", "r²SCAN+rVV10": 311.2, "PBEsol": 315.6, "RPBE": 255.9, "LDA": 326.0}, {"member": "8.1 Å, on (243)", "r²SCAN+rVV10": 295.3, "PBEsol": 300.3, "RPBE": 241.6, "LDA": 310.5}, {"member": "10.8 Å, on (354)", "r²SCAN+rVV10": 297.4, "PBEsol": 301.1, "RPBE": 242.8, "LDA": 311.3}, {"member": "13.6 Å, on (465)", "r²SCAN+rVV10": 298.9, "PBEsol": 302.1, "RPBE": 243.7, "LDA": 312.4}], "agreement": {"margin": 3.0, "all methods": {"on_each_member's_sign": {"agree": 4, "disagree": 0}, "on_each_pair's_order": {"agree": 3, "disagree": 0, "too_close_to_tell": 3}}, "PBEsol against r²SCAN+rVV10": {"on_each_member's_sign": {"agree": 4, "disagree": 0}, "on_each_pair's_order": {"agree": 3, "disagree": 0, "too_close_to_tell": 3}, "mean_difference": 4.08, "mean_absolute_difference_as_percent_of_the_mean_size": 1.4, "mean_absolute_difference_in_changes_between_members_as_percent_of_their_mean_size": 12.4}, "RPBE against r²SCAN+rVV10": {"on_each_member's_sign": {"agree": 4, "disagree": 0}, "on_each_pair's_order": {"agree": 3, "disagree": 0, "too_close_to_tell": 3}, "mean_difference": -54.7, "mean_absolute_difference_as_percent_of_the_mean_size": 18.2, "mean_absolute_difference_in_changes_between_members_as_percent_of_their_mean_size": 11.0}, "LDA against r²SCAN+rVV10": {"on_each_member's_sign": {"agree": 4, "disagree": 0}, "on_each_pair's_order": {"agree": 3, "disagree": 0, "too_close_to_tell": 3}, "mean_difference": 14.4, "mean_absolute_difference_as_percent_of_the_mean_size": 4.8, "mean_absolute_difference_in_changes_between_members_as_percent_of_their_mean_size": 12.2}}}, {"quantity": "the step's dipole, in debye for each period", "methods_and_checks": ["Single points in VASP on PBEsol's structures, each stretched to the method's own bulk lattice, at 0 K and with no reconstruction. The slabs are about 18 Å thick, with 0.3 eV of smearing. The method missed our check against 13 measured step energies: r²SCAN+rVV10 was within 20% on Cu, Ag, Pt and Pb, but far off on TiN(111) and Nb(110). Its dipoles were 28% and 76% under two measured ones."], "members": [{"member": "5.4 Å, on (132)", "r²SCAN+rVV10": 0.344, "PBEsol": 0.336, "RPBE": 0.325, "LDA": 0.324}, {"member": "8.1 Å, on (243)", "r²SCAN+rVV10": 0.37, "PBEsol": 0.357, "RPBE": 0.347, "LDA": 0.345}, {"member": "10.8 Å, on (354)", "r²SCAN+rVV10": 0.374, "PBEsol": 0.359, "RPBE": 0.349, "LDA": 0.347}, {"member": "13.6 Å, on (465)", "r²SCAN+rVV10": 0.382, "PBEsol": 0.366, "RPBE": 0.354, "LDA": 0.355}], "agreement": {"margin": 0.02, "all methods": {"on_each_member's_sign": {"agree": 4, "disagree": 0}, "on_each_pair's_order": {"agree": 3, "disagree": 0, "too_close_to_tell": 3}}, "PBEsol against r²SCAN+rVV10": {"on_each_member's_sign": {"agree": 4, "disagree": 0}, "on_each_pair's_order": {"agree": 3, "disagree": 0, "too_close_to_tell": 3}, "mean_difference": -0.013, "mean_absolute_difference_as_percent_of_the_mean_size": 3.5, "mean_absolute_difference_in_changes_between_members_as_percent_of_their_mean_size": null}, "RPBE against r²SCAN+rVV10": {"on_each_member's_sign": {"agree": 4, "disagree": 0}, "on_each_pair's_order": {"agree": 3, "disagree": 0, "too_close_to_tell": 3}, "mean_difference": -0.0238, "mean_absolute_difference_as_percent_of_the_mean_size": 6.5, "mean_absolute_difference_in_changes_between_members_as_percent_of_their_mean_size": null}, "LDA against r²SCAN+rVV10": {"on_each_member's_sign": {"agree": 4, "disagree": 0}, "on_each_pair's_order": {"agree": 3, "disagree": 0, "too_close_to_tell": 3}, "mean_difference": -0.0248, "mean_absolute_difference_as_percent_of_the_mean_size": 6.7, "mean_absolute_difference_in_changes_between_members_as_percent_of_their_mean_size": null}}}]}